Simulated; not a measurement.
{"formula": "Ti4Ge(PO4)6", "space_group": "R3", "property": "spontaneous polarisation and its reversal", "method": {"name": "r²SCAN+U (U = 1.4 eV on Ti), by the Berry phase along a path from a relaxed non-polar structure, at 0 K", "program": "The DFT code, with our own scripts for that structure, the path, the branch and the barrier", "known_error": "In our tests on 22 ferroelectric phases, the polarisation at 0 K was typically 28% from the one measured at finite temperature and usually too high, by half or more in all five with barriers under 5 meV per atom. At worst it was 6.6 times the measured one in SrBi₂Ta₂O₉ and 3.5 times in Sn₂P₂S₆, or 1.9 and 2.3 times other published values, which we took up only after seeing those misses. No measurement tests the barrier or the field."}, "notes": ["The polarisation is the change from the reference, a non-polar structure halfway to the reversed crystal, on the one branch that the Berry phase follows over 6 points of a path from there to the crystal, which are interpolated and not relaxed. It is the charge that this route carries, and one that moves other atoms, or turns whole molecules, can give another size or the opposite sign.", "The reference was relaxed with its symmetry held, and is given with its own axes, origin and order of sites.", "The shifts of the crystal's sites run from the reference to the crystal, and are measured from the mean of the O atoms.", "The reference is the top of the path. Another route could be easier.", "The ideal field comes from the path's steepest slope of the energy against the polarisation, with the whole crystal turning over at once. Real crystals switch at far lower fields, by moving the walls between domains, if they don't break down first.", "The remaining notes are on the crystal's structure and ground state.", "In our tests on oxides, the gap in r²SCAN with a U missed measured ones by 0.5 eV on average, and was about as often too wide as too narrow."], "values": {"spontaneous_polarisation_μC_per_cm2": 18.2, "switching_barrier_upper_bound_meV_per_atom": 14.5, "polar_well_depth_upper_bound_meV_per_atom": 14.5, "ideal_switching_field_upper_bound_MV_per_cm": 15.3, "its_components_along_the_axes_μC_per_cm2": {"c": 18.2}, "quanta_between_branches_μC_per_cm2": {"c": 79.9}, "shifts_along_the_polarisation_Å": {"Ti1": 0.2, "Ti2": -0.1, "Ti3": 0.14, "Ti4": 0.07, "Ge": 0.63, "P1": 0.02, "P2": 0.01, "O1": -0.19, "O2": 0.07, "O3": -0.12, "O4": 0.1, "O5": -0.02, "O6": 0.07, "O7": 0.17, "O8": -0.08}, "reference_band_gap_eV": 3.28, "reference_energy_above_the_crystal_meV_per_atom": 14.5, "reference_structure": {"space_group": "R-3", "cell": {"a": 8.434, "c": 21.91}, "sites": [["Ti", "6c", 0, 0, 0.1478], ["Ti", "6c", 0, 0, 0.359], ["Ge", "3a", 0, 0, 0], ["P", "18f", 0.006, 0.2876, 0.7474], ["O", "18f", 0.0013, 0.1898, 0.8072], ["O", "18f", 0.0057, 0.18, 0.0857], ["O", "18f", 0.0624, 0.2115, 0.694], ["O", "18f", 0.0637, 0.2153, 0.406]]}}, "structure": {"cell": {"a": 8.335, "c": 22.823}, "sites": [["Ti", "3a", 0, 0, 0], ["Ti", "3a", 0, 0, 0.1979], ["Ti", "3a", 0, 0, 0.4905], ["Ti", "3a", 0, 0, 0.6987], ["Ge", "3a", 0, 0, 0.8712], ["P", "9b", 0.0067, 0.2851, 0.5917], ["P", "9b", 0.0475, 0.6678, 0.7634], ["O", "9b", -0.0115, 0.8092, 0.7495], ["O", "9b", 0.0286, 0.8264, 0.0396], ["O", "9b", 0.063, 0.2171, 0.2443], ["O", "9b", 0.0785, 0.2176, 0.5417], ["O", "9b", 0.1423, 0.4732, 0.3162], ["O", "9b", 0.1556, 0.4973, 0.599], ["O", "9b", 0.1868, 0.7355, 0.1115], ["O", "9b", 0.1907, 0.7399, 0.8125]], "relaxed_in": "r²SCAN+U (U = 1.4 eV on Ti)", "starting_structure": "a guess, made by putting other elements into another crystal's structure, and relaxing or resizing it with learned potentials"}, "ground_state": {"method": "r²SCAN+U", "program": "dft", "energy_above_hull_meV_per_atom": 0, "magnetic_order": "none"}, "notes_on_the_results": {"notes": ["The path has a gap at every point that was calculated."]}, "run_times": {"this_property": ["r²SCAN+U relaxation (35 atoms, 25 k-points, 14 steps): 2.7 min on 16 vCPUs (AMD EPYC).", "r²SCAN+U single point (35 atoms, 98 k-points): 29 s on 16 vCPUs (AMD EPYC).", "r²SCAN+U single point with band energies, 3 runs (35 atoms, 98 k-points): from 26 s (bands at 7 k-points) to 41 s (bands at 44 k-points) on 16 vCPUs (AMD EPYC), summing to 1.7 min.", "r²SCAN+U single point with Berry-phase polarisation, 6 runs (35 atoms, 3×3×3 k-mesh): 1.9 to 2.8 min each on 4 vCPUs, summing to 15 min.", "Together these used 2.3 vCPU-hours."]}}